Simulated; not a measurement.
{"formula": "La4Rh6O19", "space_group": "I23", "property": "plasma frequency and Fermi velocity", "method": {"name": "r²SCAN", "program": "The DFT code and BoltzTraP2 26.3.1", "known_error": "In our tests on 28 metals, its plasma frequencies missed the measured ones by 13% in the median and were mostly too high, most of all in the magnets Fe and FeSn, at 1.7 and 2.6 times the measured."}, "notes": ["BoltzTraP2 interpolated the bands from 98 irreducible k-points. The sums over the Fermi surface are at 300 K, without spin–orbit coupling. The plasma frequency is Drude's, unscreened. All electrons are taken to have one mean free path λ, which isn't calculated. Correlations that make electrons heavier are left out.", "These are the figures of the magnetic order that is given, and can change much with that order.", "The remaining notes are on the crystal's structure and ground state.", "Without a U, r²SCAN can turn an insulating oxide or halide with moments into a metal.", "r²SCAN can give a metal moments that are too large, or that the real one lacks, and can choose the wrong order."], "caution": "Some of these results are doubtful; see the notes after them.", "values": {"plasma_frequency_eV": 0.43, "rms_fermi_velocity_1e5_m_per_s": 0.65, "resistivity_times_mean_free_path_1e-16_ohm_m2": 193, "spin_polarisation_of_current_percent": -98}, "structure": {"cell": {"a": 8.967}, "sites": [["La", "8c", 0.1612, 0.1612, 0.1612], ["Rh", "12e", 0.1611, 0.5, 0], ["O", "2a", 0, 0, 0], ["O", "12d", 0.3489, 0, 0], ["O", "24f", 0.0349, 0.2865, 0.6779]], "relaxed_in": "r²SCAN", "starting_structure": "a calculated one from the Alexandria database"}, "ground_state": {"method": "r²SCAN", "program": "dft", "energy_above_hull_meV_per_atom": 10, "magnetic_order": "ferromagnetic", "kind_of_order_is_decided_in_this_method": false}, "notes_on_the_results": {"notes": ["The mean plasma frequency is 0.04 eV for the majority spin and 0.43 eV for the minority spin, which add in squares. In these sums the two spins have 0.00 and 0.21 states per eV and atom. With one relaxation time, the current's spin polarisation is 98%, in favour of the minority spin.", "In this method it has few carriers, whose number rests on a slight overlap of the bands, so these figures are only rough.", "The remaining notes are on the crystal's structure and ground state.", "The magnetic order is undecided, since the lowest states are too close to rank with confidence.", "The ground state leaves out spin–orbit coupling, which is strong on Rh, and can change or remove the moments, and with them the order and any gap."]}, "run_times": {"this_property": ["r²SCAN single point with band energies, 5 runs (29 atoms, 256 k-points, spin-polarised): from 25 s (bands at 18 k-points) to 3.8 min (bands at 320 k-points) on 16 vCPUs, summing to 10 min.", "BoltzTraP2, band interpolation and Boltzmann transport, 3 runs (29 atoms, 17 bands): from 7 s (98 irreducible k-points) to 8 s (45 irreducible k-points) on 4 vCPUs (AMD EPYC), summing to 23 s.", "Together these used 2.8 vCPU-hours."]}}